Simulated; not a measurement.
{"formula": "MnPd4Al3", "space_group": "R-3m", "property": "orbital make-up of the electronic states", "method": {"name": "r²SCAN, with Löwdin's projections of the states", "program": "our DFT code", "known_error": "In our tests on 61 crystals, our DFT code and VASP agreed within 0.05 eV on a centre and 1 point on a share nine times in ten, but another choice of orbitals often changes a share by 10 to 60% of itself, and typically moves a centre by 0.1 eV, or by 0.3 for an early metal's d and 0.7 for a metal's p."}, "notes": ["Our DFT code projects the states on free atoms' orbitals, made orthogonal by Löwdin's method, and our own script averages over energy, so counts and shares are approximate.", "A shell's centre is the mean energy of the middle 80% of its filled states, over all its element's atoms, and its marks are the means around their 10% and 90% points. Its count includes its share of the bonds, so a formally empty shell has one too.", "Energies are from the Fermi level, and states are counted down to −12 eV, or −17 for Al 3p. A shell may have gaps between its marks, so its centre is a mean and needn't be a level. Weight in a distant band can pull a mark far out, and the centre too.", "Densities of states are of both spins, and are converged to about 5%, except beside narrow peaks and in dips. Those at the Fermi level are averaged over about 0.1 eV, so beside a steep edge they take in its tail.", "The rest of the states lies in shells that aren't named, such as most elements' outer s, or in no orbital, as between the atoms. Most metals' empty p shells aren't projected on, so their neighbours' counts and shares take in part of that weight.", "The remaining notes are on the crystal's structure and ground state.", "r²SCAN can give a metal moments that are too large, or that the real one lacks, and can choose the wrong order."], "values": {"filled_shells": {"Mn 3d": {"electrons_per_atom": 5.4, "centre_eV": -3.46, "lower_mark_eV": -5.3, "upper_mark_eV": -1.8}, "Pd 4d": {"electrons_per_atom": 9.4, "centre_eV": -3.95, "lower_mark_eV": -5.8, "upper_mark_eV": -2.2}, "Al 3p": {"electrons_per_atom": 2.3, "centre_eV": -4.05, "lower_mark_eV": -7.5, "upper_mark_eV": -0.6}}, "states_at_the_fermi_level_per_eV_per_atom": 0.32, "mean_states_per_eV_per_atom_in_ranges_from_the_fermi_level": {"−1.5 to 0 eV": 0.36, "−0.3 to 0 eV": 0.36, "0 to 0.3 eV": 0.32, "0 to 1.5 eV": 0.35}, "shares_at_the_fermi_level_percent": {"Al 3p": 38, "Pd 4d": 30, "Mn 3d": 11, "the rest": 22}, "states_at_the_fermi_level_per_eV_per_atom_of_its_element": {"Mn 3d": 0.27, "Pd 4d": 0.19, "Al 3p": 0.32}}, "structure": {"cell": {"a": 4.334, "c": 21.242}, "sites": [["Mn", "3a", 0, 0, 0], ["Pd", "6c", 0, 0, 0.1278], ["Pd", "6c", 0, 0, 0.3782], ["Al", "3b", 0, 0, 0.5], ["Al", "6c", 0, 0, 0.2516]], "relaxed_in": "r²SCAN", "starting_structure": "a calculated one from the Alexandria database"}, "ground_state": {"method": "r²SCAN", "program": "our DFT code", "energy_above_hull_meV_per_atom": 19, "magnetic_order": "ferromagnetic"}, "notes_on_the_results": {"notes": ["Within 1.5 eV of the Fermi level the density of states, per eV and atom and averaged over about 0.1 eV, is highest (0.60) at −0.80 eV. Within 1.5 eV of the Fermi level it is lowest (0.18) at −1.35 eV."]}, "run_times": {"this_property": ["Our DFT code, r²SCAN single point with density of states (8 atoms, 10×10×10 k-mesh, 18×18×18 k-mesh for the density of states, spin-polarised): 48 s on 16 vCPUs (AMD EPYC)."]}}